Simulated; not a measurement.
{"formula": "La4Zn3In", "space_group": "R-3m", "property": "magnetic ground state among collinear orders", "method": {"name": "r²SCAN", "program": "dft", "known_error": "On metals with no moment on V to Ni or in an f shell in our tests, it told rightly whether a magnet has a net moment or is an antiferromagnet in 4 of 7, gave moments to 7 of 18 that have no magnetic order, and made weak magnets' moments several times too large. Its competing phases and elements may have used any of our builds. Put on one zero, their energies agreed within 0.13 meV per atom in nine of ten, but about one magnetic run in fifty ended in another state."}, "structure": {"cell": {"a": 5.375, "c": 26.54}, "sites": [["La", "6c", 0, 0, 0.1199], ["La", "6c", 0, 0, 0.369], ["Zn", "3a", 0, 0, 0], ["Zn", "6c", 0, 0, 0.2478], ["In", "3b", 0, 0, 0.5]], "relaxed_in": "r²SCAN", "starting_structure": "a calculated one from the Alexandria database"}, "values": {"magnetic_order": "none", "kind_of_order_is_decided_in_this_method": true, "net_moment_μB_per_formula_unit": 0.0}, "ground_state": {"method": "r²SCAN", "program": "dft", "energy_above_hull_meV_per_atom": 21}, "notes_on_the_results": {"notes": ["No lower state came from starting with parallel or opposed spins."]}}